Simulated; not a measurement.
{"formula": "C10H9BrN4OS", "space_group": "P-1", "property": "spin–orbit splittings at the band edges", "method": {"name": "r²SCAN with spin–orbit coupling", "program": "dft", "known_error": "In our tests on 11 semiconductors with no atom heavier than tellurium, r²SCAN's split-off energies were typically 5% under the measured ones (in Carrier and Wei, arXiv:cond-mat/0403409), while its gaps are usually too narrow, and its spin splittings have had only one test against measurement (Sakano et al., arXiv:1205.3005)."}, "notes": ["The bands, and so the gap, were made self-consistent with spin–orbit coupling, with no atom moved.", "The crystal has an inversion, which with time reversal keeps every level twofold, so no band's spins are split.", "Coordinates of k are in the reciprocal axes of the conventional cell.", "The remaining notes are on the crystal's structure and ground state.", "In a crystal of molecules, the gap in r²SCAN+rVV10 was typically 35 to 45% narrower than by G₀W₀ in our tests."], "structure": {"cell": {"a": 6.732, "b": 6.957, "c": 12.339, "alpha": 82.98, "beta": 87.71, "gamma": 82.46}, "sites": [["C", "2i", 0.0614, 0.2292, 0.4798], ["C", "2i", 0.0857, 0.2449, 0.7506], ["C", "2i", 0.1628, 0.1595, 0.8543], ["C", "2i", 0.1937, 0.2847, 0.9322], ["C", "2i", 0.1969, 0.9543, 0.8828], ["C", "2i", 0.2221, 0.6758, 0.4291], ["C", "2i", 0.2531, 0.2058, 0.0352], ["C", "2i", 0.2561, 0.88, 0.9884], ["C", "2i", 0.2704, 0.1433, 0.4624], ["C", "2i", 0.2829, 0.004, 0.0641], ["H", "2i", 0.0489, 0.4034, 0.7362], ["H", "2i", 0.1214, 0.8971, 0.744], ["H", "2i", 0.1678, 0.4414, 0.9092], ["H", "2i", 0.2802, 0.7234, 0.0099], ["H", "2i", 0.3021, 0.1383, 0.3756], ["H", "2i", 0.2969, -0.0029, 0.5069], ["H", "2i", 0.3285, 0.9436, 0.1459], ["H", "2i", 0.3571, 0.5515, 0.5787], ["H", "2i", 0.373, 0.2299, 0.4954], ["O", "2i", 0.1711, 0.8263, 0.8139], ["N", "2i", 0.0277, 0.7658, 0.4182], ["N", "2i", 0.0587, 0.135, 0.676], ["N", "2i", 0.0632, 0.6851, 0.5949], ["N", "2i", 0.2351, 0.6287, 0.538], ["S", "2i", 0.3987, 0.6447, 0.331], ["Br", "2i", 0.2993, 0.3687, 0.1422]], "relaxed_in": "r²SCAN+rVV10", "starting_structure": "a measured one from the Crystallography Open Database"}, "values": {"r²SCAN_gap_without_the_coupling_eV": 2.45, "r²SCAN_gap_with_the_coupling_eV": 2.45, "valence_top_at": "Γ", "conduction_bottom_at": "zone-boundary point k = (0.5, 0, 0.5)", "valence_spin_splitting_meV": 0, "valence_spin_splitting_coefficient_α_eV_Å": 0, "conduction_spin_splitting_meV": 0, "conduction_spin_splitting_coefficient_α_eV_Å": 0}, "ground_state": {"method": "r²SCAN+rVV10", "program": "dft", "energy_above_hull_meV_per_atom": 306, "magnetic_order": "none"}, "notes_on_the_results": {"notes": ["Without the coupling, neither edge is a threefold level that lies clear of the other bands, so no split-off energy is given.", "The remaining notes are on the crystal's structure and ground state.", "Its volume ends 5% smaller than in the measured structure from which it began. The calculation leaves out thermal and zero-point expansion."]}, "run_times": {"this_property": ["r²SCAN single point, 2 runs (52 atoms): 8 s (18 k-points) and 17 s (90 k-points) on 16 vCPUs (AMD EPYC).", "r²SCAN single point with band energies, 3 runs (52 atoms, 18 k-points): from 9 s (bands at 15 k-points) to 21 s (bands at 88 k-points) on 16 vCPUs (AMD EPYC), summing to 47 s.", "r²SCAN+SOC single point with band energies (52 atoms, 18 k-points, with a search for the band edges over many further k-points): 19 s on 16 vCPUs (AMD EPYC).", "Together these used 24 vCPU-minutes."]}}